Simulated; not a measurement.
{"formula": "Ag2ZnGa", "space_group": "Fm-3m", "property": "relaxed structure and formation energy", "method": {"name": "r²SCAN", "program": "dft", "known_error": "On alloys and other crystals with few anions or none in our tests, it missed measured formation enthalpies by 0.05 eV per atom and volumes by 1.5% on average. Its competing phases and elements may have used any of our builds. Put on one zero, their energies agreed within 0.13 meV per atom in nine of ten, but about one magnetic run in fifty ended in another state."}, "notes": ["A learned potential took the relaxation's first steps, and DFT finished it. No distortion of lower symmetry was looked for, except any that an order of spins or orbitals brings, so the crystal may be unstable against one.", "The hull is built from a list of measured and predicted phases of these elements, in the same method. Most of those were relaxed by a learned potential and then loosely by DFT, which in a few left the potential's cell as it was.", "In our tests the cohesive energies of 22 transition metals missed by 0.4 eV per atom on average, and a compound carries its elements' errors in proportion.", "The states at the Fermi level are averaged over about 0.1 eV.", "The formation energy is relative to fcc Ag, hcp Zn and α-Ga."], "values": {"formation_energy_eV_per_atom": 0.041, "energy_above_hull_meV_per_atom": 76, "cohesive_energy_eV_per_atom": 2.47, "band_gap_eV": 0.0, "states_at_fermi_level_per_eV_per_atom": 0.19, "unenhanced_sommerfeld_coefficient_mJ_per_K2_per_mol_of_atoms": 0.45, "density_g_per_cm3": 9.04, "volume_Å3_per_atom": 16.11, "magnetic_order": "none", "dimensions_of_bonding": 3, "is_polar": false, "nearest_neighbours_Å": {"Ag–Ga": 2.76, "Ag–Zn": 2.76}, "neighbours": {"Ag": "4 Zn at 2.76 Å, 4 Ga at 2.76 Å and 6 Ag at 3.18 Å", "Zn": "8 Ag at 2.76 Å and 6 Ga at 3.18 Å", "Ga": "8 Ag at 2.76 Å and 6 Zn at 3.18 Å"}, "lowest_mixture_of_other_formulas": [{"formula": "Ag4ZnGa", "space_group": "Pnma", "share_of_atoms": 0.545, "formation_energy_eV_per_atom": -0.036, "structure_is_from": "Alexandria"}, {"formula": "Ag6Zn7", "space_group": "R-3m", "share_of_atoms": 0.295, "formation_energy_eV_per_atom": -0.052, "structure_is_from": "Alexandria"}, {"formula": "Ga", "share_of_atoms": 0.159}], "energy_above_that_mixture_meV_per_atom": 76}, "structure": {"cell": {"a": 6.364}, "sites": [["Ag", "8c", 0.25, 0.25, 0.25], ["Zn", "4a", 0, 0, 0], ["Ga", "4b", 0.5, 0.5, 0.5]], "relaxed_in": "r²SCAN", "before_relaxation": {"source": "a calculated one from the Alexandria database", "space_group": "Fm-3m", "cell": {"a": 6.467}, "sites": [["Ag", "8c", 0.25, 0.25, 0.25], ["Zn", "4a", 0, 0, 0], ["Ga", "4b", 0.5, 0.5, 0.5]]}}, "notes_on_the_results": {"notes": ["Another structure of this formula, one from Alexandria in space group Imm2, lies 45 meV per atom below the crystal. That structure has a formation energy of −0.004 eV per atom and 16.3 Å³ per atom, and is listed with 4 atoms in its primitive cell. On its own mesh of k-points, that structure's gap is zero in r²SCAN.", "The relaxed crystal is itself among the listed phases, one built by analogy with a form of MgAg₂Ga.", "No lower state came from starting with parallel spins."]}, "run_times": {"relaxation_and_ground_state": ["The learned potential PET-MAD, first guess at the structure, which DFT may not use (4 atoms): 9 s on 4 vCPUs (AMD EPYC).", "r²SCAN single point, 4 runs (4 atoms): from 2 s (8×8×8 k-mesh, light settings) to 6 s (8×8×8 k-mesh, spin-polarised, light settings) on 4 vCPUs, summing to 20 s.", "r²SCAN relaxation, 2 runs (4 atoms): 9 s (8×8×8 k-mesh, 4 steps) and 18 s (15×15×15 k-mesh, 5 steps) on 4 vCPUs (Intel Xeon).", "r²SCAN single point with band energies (4 atoms, 9×9×9 k-mesh, bands at 132 k-points): 6 s on 4 vCPUs (AMD EPYC).", "Together these used 4.1 vCPU-minutes."]}}